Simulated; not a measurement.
{"formula": "NdYCu2O4", "space_group": "P-3m1", "property": "effective masses", "method": {"name": "r²SCAN without spin–orbit coupling or phonons, as the bare bands' conductivity masses, averaged over each edge's carriers at 300 K", "program": "Our DFT code and BoltzTraP2 26.3.1"}, "notes": ["A carrier's mass is the harmonic mean over directions.", "The distance to the next band is the least at one k-point, among the states within 0.1 eV of the edge.", "Real 4f levels, which are left out, can lie within the gap, and then take the place of a band edge.", "The remaining notes are on the crystal's structure and ground state.", "Nd is calculated as trivalent, with its 4f electrons held in the core, so their moment and levels are left out. Its PAW file is pslibrary's, regenerated with an added f projector that was set by agreement with VASP.", "r²SCAN binds monovalent Cu in oxides too weakly against divalent Cu and the metal, by about 0.1 eV for each Cu atom in our test against measurement. So it makes Cu₂O unstable against CuO and Cu, though the real one is stable.", "r²SCAN puts Cu's and Ag's filled d levels too high, so such a compound's gap is typically 0.8 to 1.5 eV too narrow, and can close."], "caution": "Some of these results are doubtful; see the notes after them.", "values": {"electron_mass_mₑ": 0.77, "electron_masses_by_direction_mₑ": {"in the ab plane": 0.72, "along c": 0.87}, "electron_density_of_states_mass_mₑ": 1.8, "effective_density_of_conduction_states_at_300_K_per_cm3": 6e+19, "conduction_bottom_at": "M", "distance_to_the_next_conduction_band_eV": 0.56, "hole_mass_mₑ": 3.9, "hole_masses_by_direction_mₑ": {"in the ab plane": 3.6, "along c": 4.6}, "hole_density_of_states_mass_mₑ": 15, "effective_density_of_valence_states_at_300_K_per_cm3": 1.4e+21, "valence_top_at": "Γ", "distance_to_the_next_valence_band_eV": 0.0}, "structure": {"cell": {"a": 3.641, "c": 11.344}, "sites": [["Nd", "1a", 0, 0, 0], ["Y", "1b", 0, 0, 0.5], ["Cu", "2d", "1/3", "2/3", 0.2552], ["O", "2d", "1/3", "2/3", 0.0964], ["O", "2d", "1/3", "2/3", 0.4142]], "relaxed_in": "r²SCAN", "starting_structure": "a calculated one from the Open Quantum Materials Database"}, "ground_state": {"method": "r²SCAN", "program": "our DFT code", "energy_above_hull_meV_per_atom": 45, "magnetic_order_without_4f_moments": "none"}, "notes_on_the_results": {"notes": ["Two bands meet at the valence top, to within 5 meV.", "HSE06 puts the valence top at H, so the holes' masses may differ from these."], "on_the_method": {"known_error": "We have no test on bands as narrow as its holes', whose masses depend strongly on the functional, and whose real carriers often hop as small polarons."}}, "run_times": {"this_property": ["Our DFT code, r²SCAN single point with band energies (8 atoms, 98 k-points, bands at 58 k-points): 9 s on 4 vCPUs (Intel Xeon).", "Our DFT code, r²SCAN single point with band energies, 4 runs (8 atoms, 98 k-points): from 6 s (bands at 320 k-points) to 14 s (bands at 275 k-points) on 16 vCPUs (Intel Xeon), summing to 34 s.", "BoltzTraP2, band interpolation and Boltzmann transport (8 atoms, 8 bands, 556 irreducible k-points): 12 s on 4 vCPUs (AMD EPYC).", "Together these used 10 vCPU-minutes."]}}